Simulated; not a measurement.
{"material": "amorphous SiO₂/largely crystalline HfO₂ with an oxide layer of 75% Dy and 25% La", "family": "dipole layers between amorphous silica and largely crystalline hafnia", "design": {"dopant": "La", "codopant": "Dy", "share": 75}, "added_cations_1e14_per_cm2": {"Dy": 5.44, "La": 1.81}, "method": "Learned potentials made this structure. NEP89 quenched the two films, and PET-MAD relaxed them, and then, with every mass set to 25 u, melted the middle of the stack at 5000 K, held it at 3200 K for 4.5 ps, cooled it to 1400 K in 9 ps and then to 100 K, and relaxed it. r²SCAN in our DFT code at 500 eV (PAW, Γ point, dipole correction) then relaxed it for up to 12 steps, towards 0.12 eV/Å. Atoms tagged 0 stayed where the potentials put them, and those tagged 2 moved as one body. The undoped stacks' and crystalline oxides' values were calculated beforehand in our DFT code, with the same PAW files. A threshold shift is the vacuum step of a blank, which is the same stack with a layer of HfO₂, less this stack's. The learned potential is poor for open 4f shells, so it melted Y in place of Dy, and only the DFT relaxation tells the two apart. There Dy is trivalent, with its 4f electrons held in the core, so their levels are left out of the gap.", "check_against_measurements": "This method missed its check: for six elements, differences between mean shifts were 0.32 V off, where 0.25 was allowed and predicting no change gives 0.44. That supports a large change's direction, and not its size. The other quantities are unchecked. Measured with Dy alone, in other stacks: about −0.25 V from a 1 nm cap, of which an unknown share reached the interface (Van Elshocht et al., Journal of Vacuum Science and Technology B 27, 209, 2009).", "limits": "There is no silicon channel, gate metal or fixed charge, and the layer was put at the interface by hand. The potentials have no explicit long-range electrostatics. PET-MAD's energies favour large dipoles more than r²SCAN's do, so it probably exaggerates differences between layers. The slab's free faces can set its gap. The melt's height is fixed by an assumed volume for each oxide, which the added thickness mostly repeats.", "note": "This is one small glass. Its step scatters from glass to glass by 0.6 to 1.2 V, depending on the layer, so only the mean of many is a prediction. A state's shares are as our DFT code divides it among the atoms, and another division would give other shares.", "caution": "Some of these results are doubtful; see the notes after them.", "zero_of_the_shifts": "The blank only adds HfO₂ to HfO₂, which should shift nothing, yet its vacuum step lies 0.26 ± 0.05 V from that of the stack with no layer, for an unknown cause. So the zero of these shifts is unsure by about that much, and those from the blank were mostly more negative than the measured ones.", "threshold_shift_of_all_cells_V": {"mean": -0.403, "standard_error": 0.076, "cells": 128, "mean_from_the_stack_with_no_layer": -0.138}, "r2SCAN": {"vacuum_step_hafnia_less_silica_eV": -0.844, "slab_gap_eV": 4.376, "highest_filled_state_shares": {"Si": 0.01, "O": 0.95, "Hf": 0.01, "La": 0.01, "Dy": 0.02}, "lowest_empty_state_shares": {"Si": 0.0, "O": 0.4, "Hf": 0.6, "La": 0.0, "Dy": 0.0}, "threshold_shift_V": -1.073, "largest_force_left_eV_per_angstrom": 0.841, "dopants": {"Dy": {"effective_coordination_number": 5.09, "oxygen_bond_angstrom": 2.245, "share_of_its_oxygens_on_Si": 0.65, "share_of_its_oxygens_on_Hf": 0.46}, "La": {"effective_coordination_number": 5.08, "oxygen_bond_angstrom": 2.417, "share_of_its_oxygens_on_Si": 0.78, "share_of_its_oxygens_on_Hf": 0.22}}, "Si_O_Si_bridges": 38, "oxygens_on_one_Si": 20, "O_O_bonds": 0}, "structure_from_the_learned_potentials": {"cell_angstrom": [10.5, 10.5, 29.0], "elements": "Si Si O O Si O Si O O O O O Si O O O Si O O O O Si O O Si O O O O O Si O O O O O O Si O O Si O O O Si O O O O O O Si O Si O O O Si O Si Si O Si Si Si Si Si O Si O Si O O O O Hf O Hf O O Hf O O Hf Hf Hf O Hf Hf O Hf O O O O O O O O Hf Hf O O O Hf Hf O Hf O O O O O Hf O O Hf Hf O O O Hf O O O O O Hf O O O Hf Hf O O O O Hf Hf Hf O O O O La O O O O O O Dy Dy O La O O Dy Dy Dy Dy O O O", "tags": "11101100101010010100111100111001100011101110011100100000011110100000011022212222111112112111122221212221221222112112221111211121112221221121212111111111111111111111", "positions_angstrom": [[0.619, 7.816, 10.743], [0.213, 4.869, 11.026], [9.657, 7.756, 9.908], [8.092, 8.083, 7.711], [0.208, 2.858, 8.993], [3.479, 0.582, 15.853], [3.524, 4.917, 7.736], [3.116, 3.634, 6.792], [1.709, 8.781, 10.034], [4.098, 6.416, 5.244], [4.414, 3.302, 11.565], [0.769, 2.7, 5.815], [0.023, 7.851, 13.957], [2.774, 8.664, 6.214], [2.64, 6.227, 7.377], [7.734, 1.529, 9.56], [5.498, 5.743, 5.877], [0.584, 4.317, 9.538], [1.29, 6.825, 5.289], [4.812, 10.078, 5.808], [4.161, 9.212, 10.879], [4.577, 8.942, 12.468], [1.042, 6.283, 10.929], [6.477, 2.233, 18.13], [6.309, 0.128, 6.003], [5.06, 5.32, 7.383], [0.148, 6.289, 14.677], [4.361, 7.428, 12.965], [3.763, 4.428, 9.289], [6.863, 2.955, 7.446], [2.055, 2.389, 6.771], [5.22, 2.194, 9.242], [2.558, 0.758, 10.528], [10.346, 6.828, 7.63], [1.585, 2.335, 8.33], [8.13, 5.674, 8.724], [8.93, 8.12, 14.24], [8.742, 1.39, 10.832], [9.01, 10.362, 11.168], [6.619, 6.899, 5.82], [9.02, 2.095, 16.352], [10.18, 1.993, 10.238], [7.077, 6.713, 10.939], [3.594, 10.123, 8.243], [2.75, 7.057, 5.983], [8.161, 2.19, 12.108], [6.47, 4.262, 10.226], [7.127, 7.511, 16.313], [6.418, 1.572, 5.243], [9.166, 7.465, 5.389], [7.765, 1.658, 15.47], [3.431, 10.082, 6.637], [10.021, 4.987, 5.878], [7.791, 7.989, 6.103], [2.642, 0.963, 6.273], [6.151, 4.342, 5.269], [6.517, 0.387, 7.588], [1.454, 5.821, 15.634], [0.137, 8.121, 12.326], [3.016, 9.877, 9.883], [4.978, 3.587, 10.084], [9.66, 3.036, 7.798], [7.643, 5.383, 10.289], [9.029, 7.041, 8.55], [10.364, 6.546, 6.019], [6.956, 3.012, 5.813], [6.589, 1.735, 8.473], [8.534, 3.008, 5.416], [9.867, 3.431, 6.224], [0.863, 3.941, 12.139], [3.883, 0.822, 14.26], [7.341, 9.453, 5.55], [5.89, 7.519, 23.751], [8.282, 9.268, 21.743], [3.082, 0.518, 23.698], [5.424, 4.042, 18.134], [5.56, 2.269, 21.94], [9.699, 0.515, 22.229], [5.889, 0.519, 23.751], [3.032, 9.27, 21.741], [0.209, 7.628, 18.328], [9.116, 2.197, 18.077], [1.682, 4.318, 19.338], [2.653, 2.381, 19.62], [0.041, 3.93, 18.117], [7.033, 9.268, 23.328], [1.687, 7.412, 19.626], [7.837, 2.319, 19.708], [4.448, 7.519, 22.224], [1.658, 0.551, 19.834], [2.836, 9.264, 19.647], [4.153, 0.5, 20.099], [4.463, 7.622, 15.99], [5.56, 5.768, 21.939], [3.032, 2.27, 21.742], [0.64, 0.515, 23.754], [3.032, 5.772, 21.742], [1.24, 2.218, 17.974], [8.33, 4.019, 23.703], [8.058, 5.71, 19.512], [1.785, 5.766, 23.329], [5.889, 4.02, 23.752], [0.31, 9.267, 21.941], [6.668, 9.628, 17.805], [7.034, 5.768, 23.329], [1.785, 2.266, 23.329], [9.662, 5.867, 17.976], [7.034, 2.267, 23.329], [0.64, 4.016, 23.757], [3.08, 4.018, 23.697], [7.1, 5.187, 17.694], [4.129, 7.629, 20.171], [8.281, 2.27, 21.744], [5.605, 7.673, 17.647], [9.34, 9.191, 17.998], [3.081, 7.519, 23.7], [9.697, 7.516, 22.229], [4.448, 4.019, 22.225], [3.927, 2.216, 18.102], [9.435, 3.992, 19.94], [6.86, 4.079, 19.928], [3.11, 5.862, 19.683], [0.309, 5.766, 21.942], [4.7, 4.028, 16.281], [4.512, 5.952, 18.255], [9.43, 7.542, 20.042], [0.309, 2.267, 21.944], [5.347, 0.578, 18.484], [4.137, 4.001, 20.03], [4.148, 9.296, 18.074], [0.641, 7.516, 23.754], [1.786, 9.265, 23.328], [9.697, 4.016, 22.23], [1.42, 9.383, 17.958], [8.33, 7.519, 23.703], [8.331, 0.517, 23.701], [6.834, 0.478, 19.931], [7.986, 9.24, 19.598], [4.449, 0.52, 22.226], [0.163, 0.477, 18.377], [5.56, 9.269, 21.938], [9.413, 0.456, 20.014], [8.281, 5.77, 21.744], [6.945, 7.466, 19.357], [8.036, 9.629, 15.772], [1.515, 6.994, 16.798], [9.406, 3.654, 16.161], [3.609, 9.9, 13.5], [2.732, 5.467, 14.762], [6.82, 4.896, 14.39], [10.004, 0.779, 16.327], [4.788, 6.037, 14.498], [6.85, 2.759, 13.625], [5.354, 1.39, 14.131], [7.964, 8.549, 11.843], [2.811, 2.023, 13.899], [9.058, 4.995, 11.095], [8.233, 5.668, 15.764], [2.907, 2.909, 16.044], [2.396, 2.481, 11.763], [2.741, 8.976, 16.005], [1.019, 8.788, 14.754], [1.282, 4.46, 16.531], [6.095, 9.402, 12.763]]}, "structure_after_r2SCAN": {"cell_angstrom": [10.5, 10.5, 29.0], "elements": "Si Si O O Si O Si O O O O O Si O O O Si O O O O Si O O Si O O O O O Si O O O O O O Si O O Si O O O Si O O O O O O Si O Si O O O Si O Si Si O Si Si Si Si Si O Si O Si O O O O Hf O Hf O O Hf O O Hf Hf Hf O Hf Hf O Hf O O O O O O O O Hf Hf O O O Hf Hf O Hf O O O O O Hf O O Hf Hf O O O Hf O O O O O Hf O O O Hf Hf O O O O Hf Hf Hf O O O O La O O O O O O Dy Dy O La O O Dy Dy Dy Dy O O O", "tags": "11101100101010010100111100111001100011101110011100100000011110100000011022212222111112112111122221212221221222112112221111211121112221221121212111111111111111111111", "positions_angstrom": [[0.581, 7.954, 10.599], [0.165, 4.978, 11.094], [9.589, 7.919, 9.804], [8.092, 8.083, 7.711], [0.184, 2.826, 9.008], [3.514, 0.995, 15.41], [3.524, 4.917, 7.736], [3.116, 3.634, 6.792], [1.713, 8.827, 9.832], [4.098, 6.416, 5.244], [4.456, 3.442, 11.515], [0.769, 2.7, 5.815], [-0.491, 8.341, 13.494], [2.774, 8.664, 6.214], [2.64, 6.227, 7.377], [7.681, 1.356, 9.588], [5.498, 5.743, 5.877], [0.667, 4.201, 9.7], [1.29, 6.825, 5.289], [4.812, 10.078, 5.808], [4.212, 9.482, 10.664], [4.204, 9.03, 12.262], [0.922, 6.402, 10.843], [5.814, 2.786, 17.242], [6.309, 0.128, 6.003], [5.06, 5.32, 7.383], [-0.25, 6.778, 14.08], [3.662, 7.552, 12.368], [3.71, 4.42, 9.293], [6.863, 2.955, 7.446], [2.055, 2.389, 6.771], [5.23, 2.233, 9.234], [2.419, 0.843, 10.425], [10.346, 6.828, 7.63], [1.585, 2.335, 8.33], [8.13, 5.674, 8.724], [8.388, 8.384, 13.455], [8.607, 1.622, 10.955], [8.677, 10.736, 11.765], [6.619, 6.899, 5.82], [8.514, 2.665, 15.526], [10.088, 1.944, 10.22], [7.012, 6.802, 10.814], [3.594, 10.123, 8.243], [2.75, 7.057, 5.983], [7.964, 2.772, 11.857], [6.464, 4.334, 10.173], [6.412, 7.991, 15.394], [6.418, 1.572, 5.243], [9.166, 7.465, 5.389], [7.203, 2.196, 14.777], [3.431, 10.082, 6.637], [10.021, 4.987, 5.878], [7.791, 7.989, 6.103], [2.642, 0.963, 6.273], [6.151, 4.342, 5.269], [6.517, 0.387, 7.588], [1.05, 6.302, 15.012], [0.109, 8.56, 12.0], [2.929, 9.993, 9.765], [5.007, 3.654, 10.016], [9.66, 3.036, 7.798], [7.632, 5.454, 10.279], [9.029, 7.041, 8.55], [10.364, 6.546, 6.019], [6.956, 3.012, 5.813], [6.589, 1.735, 8.473], [8.534, 3.008, 5.416], [9.867, 3.431, 6.224], [0.783, 4.091, 12.251], [3.799, 1.073, 13.803], [7.341, 9.453, 5.55], [5.213, 8.122, 22.842], [7.605, 9.871, 20.835], [2.405, 1.121, 22.79], [4.85, 4.61, 17.322], [4.884, 2.872, 21.032], [9.022, 1.118, 21.321], [5.212, 1.122, 22.843], [2.356, 9.872, 20.833], [-0.425, 8.237, 17.476], [8.488, 2.754, 17.24], [1.02, 4.9, 18.567], [2.008, 2.959, 18.743], [-0.596, 4.489, 17.323], [6.356, 9.871, 22.42], [1.01, 8.024, 18.819], [7.153, 2.811, 18.806], [3.771, 8.122, 21.316], [0.975, 1.121, 18.999], [2.161, 9.848, 18.791], [3.475, 1.16, 19.112], [3.826, 8.142, 15.196], [4.884, 6.371, 21.03], [2.355, 2.873, 20.834], [-0.037, 1.118, 22.846], [2.355, 6.375, 20.834], [0.592, 2.799, 17.213], [7.653, 4.622, 22.795], [7.436, 6.294, 18.614], [1.108, 6.369, 22.421], [5.212, 4.623, 22.844], [-0.367, 9.87, 21.033], [5.999, 10.183, 16.826], [6.358, 6.371, 22.421], [1.108, 2.869, 22.421], [9.069, 6.469, 17.084], [6.357, 2.87, 22.421], [-0.037, 4.62, 22.849], [2.404, 4.621, 22.789], [6.496, 5.811, 16.839], [3.483, 8.173, 19.276], [7.605, 2.872, 20.836], [5.025, 8.218, 16.842], [8.723, 9.8, 17.154], [2.405, 8.122, 22.792], [9.02, 8.119, 21.321], [3.772, 4.622, 21.317], [3.254, 2.955, 17.18], [8.77, 4.612, 19.085], [6.211, 4.638, 19.02], [2.437, 6.449, 18.758], [-0.367, 6.369, 21.034], [4.341, 4.455, 15.322], [3.864, 6.462, 17.325], [8.793, 8.117, 19.149], [-0.368, 2.87, 21.036], [4.609, 1.156, 17.406], [3.5, 4.61, 19.163], [3.5, 9.751, 17.277], [-0.036, 8.119, 22.846], [1.109, 9.868, 22.42], [9.021, 4.619, 21.322], [0.812, 9.966, 17.132], [7.654, 8.122, 22.795], [7.654, 1.12, 22.793], [6.133, 1.015, 18.972], [7.322, 9.853, 18.667], [3.772, 1.123, 21.318], [-0.493, 1.05, 17.509], [4.883, 9.872, 21.03], [8.714, 1.079, 19.145], [7.605, 6.373, 20.836], [6.314, 8.058, 18.508], [7.043, 10.207, 14.57], [1.167, 7.467, 16.164], [8.842, 4.244, 15.357], [3.301, 10.108, 13.206], [2.308, 5.761, 14.178], [6.389, 5.367, 13.614], [9.593, 1.46, 15.464], [4.424, 6.401, 14.022], [6.295, 3.264, 13.062], [5.312, 1.293, 13.452], [7.408, 8.957, 11.11], [2.736, 2.229, 13.342], [9.036, 5.127, 11.064], [7.755, 6.299, 14.901], [2.398, 3.593, 15.153], [2.304, 2.801, 11.285], [2.186, 9.465, 15.345], [0.228, 9.351, 14.444], [0.747, 4.959, 15.849], [5.756, 9.196, 12.736]]}, "notes_on_the_results": {"known_limit": "Where our DFT code holds a lanthanide's 4f shell in the core, it uses pslibrary's PAW files with an added f projector. That projector was set by agreement with VASP, so a repeat in VASP isn't wholly independent. "}, "run_times": ["melt and quench of 2 cells with the learned potential PET-MAD, 64 runs (164 atoms): 2,496 to 7,906 s each on 4 vCPUs (AMD EPYC, Intel Xeon).", "r²SCAN relaxation in our DFT code, 128 runs (164 atoms): 144 to 1,318 s each on 16 vCPUs (AMD EPYC, Intel Xeon).", "HSE06 single point in our DFT code, 4 runs (164 atoms): 440 to 667 s each on 16 vCPUs (AMD EPYC)."]}